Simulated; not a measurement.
{"title": "SiH₃* + H* → SiH₂* + H₂(g), at two neighbouring top atoms (C–SiH₃ and C–H) on otherwise H-covered 4H-SiC(000-1)", "sort": "elimination from an adsorbed fragment", "process": "epitaxy on 4H-SiC from the vapour, or its doping, pretreatment or contamination", "equation": "SiH₃* + H* → SiH₂* + H₂(g)", "surface": "H-covered 4H-SiC(000-1): the face that ends in C. Each dangling bond bears H, except at the reacting site. The site is two neighbouring top atoms (C and C), of which the first bears SiH₃ and the second H. In the equation, * marks a group on the surface.", "series": [{"series": "elimination from an adsorbed fragment, as the reaction changes (crystal: 4H-SiC; face: (000-1); cover of the other sites: H; site: two neighbouring top atoms)", "what_changes": "the reaction", "here": "SiH₃* + H* → SiH₂* + H₂(g), at two neighbouring top atoms (C–SiH₃ and C–H)"}, {"series": "elimination from an adsorbed fragment, as the face changes (reaction: SiH₃* + H* → SiH₂* + H₂(g); crystal: 4H-SiC; cover of the other sites: H)", "what_changes": "the face", "here": "(000-1), at two neighbouring top atoms (C–SiH₃ and C–H)"}], "method": {"slab": "The slab has 8 atomic layers, and was built at the bulk's r²SCAN+rVV10 lattice constants. Its lowest two layers are held, as is the underside's ending of H. The top's reconstruction and cover were chosen, and weren't tested against others. For this record DFT relaxed all but the 36 held atoms of the slab's 123 (Si₄₉C₄₈H₂₆), in a periodic cell of 10.65 by 10.65 Å at 120° (0.98 nm²) that is 27.5 Å high. Any DFT that went into making the slab beforehand, as for its lattice constants, was done in our DFT code, another plane-wave PAW code.", "dft": "Plane-wave PAW DFT in VASP 6.6.1, with a cutoff of 500 eV, a 2×2 mesh of k-points shifted from Γ by 0.5 and 0.5 of a step, Gaussian smearing of 0.02 eV and a dipole correction. Each gas is one molecule in a box, at the same cutoff. The PAW datasets are VASP's C_GW_new, H_GW and Si, whose projectors are applied in real space on slabs. Structures were converged on r²SCAN+rVV10's own forces, to 0.03 eV/Å unless a doubt says otherwise, by our optimiser, in which a learned potential only chooses the next point. Each energy is then a single point from a fresh start, with its total moment held at a whole number. Where a closed shell on a slab had orbitals that polarise easily, or a narrow gap, a start with opposed moments was tried too, and a triplet if that won, if the gap was narrow or, in r²SCAN+rVV10, if one atom had filled and empty levels close together. A molecule with a small gap was tried at other total moments. Other methods began from r²SCAN+rVV10's moments, and on a slab kept an open shell's total. The lowest state is given, and that search can miss a lower one. The values in HSE06-D3(BJ), rev-vdW-DF2 and RPBE are such single points on r²SCAN+rVV10's structures, and not those methods' own minima or saddles. RPBE has no dispersion term, so can put a state that dispersion binds, as it does a large adsorbed molecule, far too high. Short launches in RPBE start each run, seed its spins, and print the charges of r²SCAN+rVV10's orbitals, which they then hold still. Their energies and forces, of which VASP can warn, aren't used.", "search": "Paths were searched with the potential PET-MAD (PET-MAD-S 1.6, learned from r²SCAN without spin), with D3(BJ) added. From 6 choices of reacting atoms it relaxed 95 poses with the bonds half made, tried to climb from 2 of them to saddles, and drove the bonds from 10 other starts, and found 11 paths, repeats included. The choices were of these sorts: the group's H leaves with the other site's H; the group's H leaves with the other site's H, and its Si atom bonds to that site. 4 of the lowest paths were then tried in DFT. The record gives one that runs downhill from the gas if there is one, and otherwise the lowest, preferring those without side reactions. Each saddle has a negative curvature in DFT, and was followed down on both sides. A lower path, or another reaction altogether, may exist.", "clusters": "A value “on a cluster” is the slab's in HSE06-D3(BJ), plus the named method's less HSE06-D3(BJ)'s on C4H18Si4, which is cut from each structure around the reacting atoms, with H on its 13 cut bonds. A gas is its own cluster. Those runs are PySCF's, all-electron and scalar-relativistic (X2C), with density fitting and no counterpoise correction. The functionals are in x2c-TZVPPall with added diffuse functions, and the VV10 and rVV10 terms are evaluated on densities that were converged without them. CCSD(T) is on restricted Hartree–Fock orbitals in x2c-TZVPPall, with a frozen core, and without the empty natural orbitals that MP2 and HSE06 hardly fill. MP2 adds those orbitals and the step to x2c-QZVPPall with diffuse functions, without extrapolating. Whatever the cluster leaves out, such as most of a molecule's binding by dispersion, stays the hybrid's. As a test of the cut, the change from r²SCAN+rVV10 to HSE06-D3(BJ) in the barrier differs by 0.01 eV between cluster and slab, or 0% of that value. In six other cases, ωB97M-V's values on a cluster lay a mean 0.07 eV (6%) from its values on the whole slab in our DFT code, mostly binding more, and 0.19 eV (25%) for one adsorption.", "zero_point_terms": "They are harmonic, from the vibrations of 10 atoms at and around the reacting bonds, with all the others held. Each is for r²SCAN+rVV10's own states, and needn't suit a method whose value is between others. DFT's are from central differences of 0.03 Å, which soften the turning of an X–H, so that a free H₂'s or HF's reads up to about 200i cm⁻¹. "}, "known_errors": ["This sort of step hasn't been checked against measurements. Where 17 of our saddles' energies from the gas were set against experiments, mostly for small molecules on silicon and metals, r²SCAN+rVV10 was off by 0.38 eV on average (70% of their mean size), and too low in 16. On the same structures the error was 0.30 eV (55%) in rev-vdW-DF2, 0.28 eV (51%) in RPBE. These checks, and any counts of repeated searches, are from calculations in our DFT code, another code. On our DFT code's structures for 81 cases, VASP's barriers and energies differed from that code's by a mean 0.016 eV in r²SCAN+rVV10 (1.4% of their mean size), by 0.009 eV or less in HSE06-D3(BJ) and RPBE (under 1%), and by 0.031 eV in rev-vdW-DF2 (3%). In the 38 quickest of 64 cases that were repeated whole, r²SCAN+rVV10's values differed by a median 0.013 eV (1%). But three of those searches ended with another path or site, and had values up to fourfold, or 1.5 eV, apart.", "In 94 random steps of this kind, a second search with two to four times the tries found a path more than 0.1 eV lower, or one with no barrier, in 6, where barriers averaged 1.0 eV. Six slower ones hadn't ended, and neither search can find a mechanism that wasn't among its routes.", "In our DFT code, a finer k-mesh moved barriers and reaction energies by under 0.01 eV on average (under 1%), and by 0.17 eV at most.", "Energies are electronic ones, extrapolated to no smearing, with no zero-point, thermal or entropy terms and no spin–orbit coupling. They hold for this slab and coverage, and the slab's size wasn't varied for this case."], "reacting_bonds": {"site_and_mechanism": "the group's H leaves with the other site's H", "bonds_to_form": ["H123–H119"], "bonds_to_break": ["Si120–H123", "C1–H119"]}, "outcome": "One saddle was found on the path.", "values": [{"quantity": "barrier", "definition": "The energy of the saddle less that of the surface before the step.", "eV": {"r²SCAN+rVV10": 3.74, "CCSD(T) on a cluster": 4.01, "HSE06-D3(BJ)": 3.75, "rev-vdW-DF2": 3.57, "RPBE": 3.53, "ωB97M-V on a cluster": 3.96}, "agreement": "The slab's 3 methods with dispersion span 0.18 eV, or 5% of r²SCAN+rVV10's value.", "zero_point_term_to_add_eV": {"r²SCAN+rVV10": -0.13}}, {"quantity": "reverse barrier", "definition": "The energy of the saddle less that of the path's end.", "eV": {"r²SCAN+rVV10": 1.79, "CCSD(T) on a cluster": 2.01, "HSE06-D3(BJ)": 1.8, "rev-vdW-DF2": 1.8, "RPBE": 1.87, "ωB97M-V on a cluster": 1.98}, "agreement": "The slab's 3 methods with dispersion span 0.01 eV, or 1% of r²SCAN+rVV10's value.", "zero_point_term_to_add_eV": {"r²SCAN+rVV10": 0.05}}, {"quantity": "reaction energy", "definition": "The energy of the products apart less that of the surface before the step. It's negative where the step releases energy. The surface after was relaxed from this path's end, and may not be in its lowest form.", "eV": {"r²SCAN+rVV10": 2.01, "CCSD(T) on a cluster": 2.07, "HSE06-D3(BJ)": 2.04, "rev-vdW-DF2": 1.84, "RPBE": 1.62, "ωB97M-V on a cluster": 2.05}, "agreement": "The slab's 3 methods with dispersion agree on the sign, and span 0.20 eV, or 10% of r²SCAN+rVV10's value. RPBE, without dispersion, has the same sign as r²SCAN+rVV10.", "zero_point_term_to_add_eV": {"r²SCAN+rVV10": -0.23}}, {"quantity": "reaction energy before anything leaves", "definition": "The energy of the path's end less that of the surface before the step.", "eV": {"r²SCAN+rVV10": 1.95, "CCSD(T) on a cluster": 2.0, "HSE06-D3(BJ)": 1.95, "rev-vdW-DF2": 1.77, "RPBE": 1.66, "ωB97M-V on a cluster": 1.98}, "agreement": "The slab's 3 methods with dispersion agree on the sign, and span 0.18 eV, or 9% of r²SCAN+rVV10's value. RPBE, without dispersion, has the same sign as r²SCAN+rVV10.", "zero_point_term_to_add_eV": {"r²SCAN+rVV10": -0.18}}, {"quantity": "desorption energy of what leaves", "definition": "The energy of the products apart less that of the path's end. It includes the surface's relaxation afterwards, and no barrier to it was searched for.", "eV": {"r²SCAN+rVV10": 0.06, "CCSD(T) on a cluster": 0.07, "HSE06-D3(BJ)": 0.08, "rev-vdW-DF2": 0.07, "RPBE": -0.04, "ωB97M-V on a cluster": 0.07}, "agreement": "The slab's 3 methods with dispersion agree on the sign, and span 0.02 eV. RPBE, without dispersion, has the opposite sign to r²SCAN+rVV10.", "zero_point_term_to_add_eV": {"r²SCAN+rVV10": -0.05}}], "rate_constants": {"about": "log₁₀ of rates in s⁻¹ over one saddle at one site, by harmonic transition-state theory. Each takes its method's energies, and r²SCAN+rVV10's quantum vibrations of the atoms that the zero-point terms cover, with those under 50 cm⁻¹ raised to that. The spread is that of the methods with dispersion. It isn't the whole error, since tunnelling, other paths, anharmonic motion and the other atoms' entropy are left out. None is given where a barrier is too low for the theory, or from a molecule that the method binds by under 3kT. They haven't been checked against measurements, and aren't rates of growth or etching.", "tables": [{"of": "From the surface before the step over the saddle.", "rates": [{"celsius": 1100, "log10_per_second": {"r²SCAN+rVV10": -0.3, "CCSD(T) on a cluster": -1.3, "HSE06-D3(BJ)": -0.3, "rev-vdW-DF2": 0.3, "RPBE": 0.5, "ωB97M-V on a cluster": -1.1}, "spread_in_decades": 1.6}, {"celsius": 1350, "log10_per_second": {"r²SCAN+rVV10": 1.8, "CCSD(T) on a cluster": 1.0, "HSE06-D3(BJ)": 1.8, "rev-vdW-DF2": 2.3, "RPBE": 2.4, "ωB97M-V on a cluster": 1.1}, "spread_in_decades": 1.3}, {"celsius": 1600, "log10_per_second": {"r²SCAN+rVV10": 3.3, "CCSD(T) on a cluster": 2.6, "HSE06-D3(BJ)": 3.3, "rev-vdW-DF2": 3.8, "RPBE": 3.9, "ωB97M-V on a cluster": 2.7}, "spread_in_decades": 1.2}]}]}, "notes": ["HSE06-D3(BJ)'s exact exchange is on VASP's coarser grid (PRECFOCK = Fast). "], "states": {"about": "All of these are r²SCAN+rVV10's, unless a key names another method. An atom's number is its place in the cell, and a bonded neighbour is any atom within about 1.3 times the sum of the covalent radii, which at a saddle can be a mere contact. Energies count from the surface before the step, with any arriving gas far away. An imaginary wavenumber is from DFT's curvature along a direction that the optimiser's model gave, so its size is roughly a lower limit. Stiff vibrations are the harmonic ones above 1300 cm⁻¹, of the atoms around the reacting bonds alone. A slab's gap and edges are those of the whole thin slab at its k-points, surface states and underside included, so they aren't the material's own. Those points omit Γ, so they can overstate even the slab's gap, and serve only to compare states. Where a molecule has no bound empty level, its LUMO is a state of its box. The dipole is the whole cell's, and is positive where its positive end is on top. Bader's charges are from VASP's smooth valence density, in basins that critic2 found, and in tests lay up to 0.23 e from those of our DFT code (about 6% of Si's, and 10% of H's). ", "in_order": [{"state": "the surface before the step", "is": "a minimum", "energy_eV": 0.0, "lengths_Å": {"H123–H119": 3.61, "Si120–H123": 1.49, "C1–H119": 1.1}, "stiff_vibrations_per_cm": [2185, 2186, 2194, 2999], "bonded_neighbours_Å": {"C1": "H119 1.10, Si16 1.87, Si23 1.87, Si13 1.87", "H119": "C1 1.10", "Si120": "H121 1.49, H122 1.49, H123 1.49, C6 1.86", "H123": "Si120 1.49"}, "bader_charges_e": {"C1": -2.12, "H119": 0.04, "Si120": 2.64, "H123": -0.66}, "gap_eV": {"r²SCAN+rVV10": 3.24, "HSE06-D3(BJ)": 3.81}, "band_edges_from_the_vacuum_eV": {"r²SCAN+rVV10": {"highest_filled": -4.56, "lowest_empty": -1.32}, "HSE06-D3(BJ)": {"highest_filled": -4.96, "lowest_empty": -1.14}}, "dipole_e_Å": 0.91}, {"state": "the path's start", "is": "a minimum", "energy_eV": 0.0, "lengths_Å": {"H123–H119": 2.44, "Si120–H123": 1.49, "C1–H119": 1.1}}, {"state": "the saddle", "is": "a saddle", "energy_eV": 3.74, "lengths_Å": {"H123–H119": 0.9, "Si120–H123": 1.82, "C1–H119": 1.74}, "angles_deg": {"Si120–H123–H119": 74, "C1–H119–H123": 169}, "imaginary_wavenumber_per_cm": 1126, "stiff_vibrations_per_cm": [1513, 2166, 2247, 2274], "bonded_neighbours_Å": {"C1": "Si16 1.84, Si13 1.86, Si23 1.88", "H119": "H123 0.90, Si120 1.80", "Si120": "H121 1.48, H122 1.49, H119 1.80, H123 1.82, C6 1.85", "H123": "H119 0.90, Si120 1.82"}, "bader_charges_e": {"C1": -2.51, "H119": 0.09, "Si120": 2.63, "H123": -0.32}, "gap_eV": {"r²SCAN+rVV10": 2.5, "HSE06-D3(BJ)": 3.07}, "dipole_e_Å": 1.03}, {"state": "the path's end", "is": "a minimum", "energy_eV": 1.95, "lengths_Å": {"H123–H119": 0.75, "Si120–H123": 3.62, "C1–H119": 3.02}, "stiff_vibrations_per_cm": [2183, 2199, 4327], "bonded_neighbours_Å": {"C1": "Si16 1.89, Si13 1.90, Si23 1.92, Si120 1.95", "H119": "H123 0.75", "Si120": "H122 1.48, H121 1.49, C6 1.94, C1 1.95, Si16 2.42", "H123": "H119 0.75"}, "bader_charges_e": {"C1": -2.71, "H119": 0.01, "Si120": 2.62, "H123": -0.02}, "gap_eV": {"r²SCAN+rVV10": 3.22, "HSE06-D3(BJ)": 3.79}, "dipole_e_Å": 0.91, "other_bonds_since_the_reactants": "C1–Si120 and Si16–Si120 formed"}, {"state": "the surface after the step", "is": "a minimum", "stiff_vibrations_per_cm": [2183, 2197], "bonded_neighbours_Å": {"C1": "Si16 1.89, Si13 1.90, Si23 1.92, Si120 1.94", "Si120": "H122 1.48, H121 1.49, C6 1.94, C1 1.94, Si16 2.42"}, "bader_charges_e": {"C1": -2.72, "Si120": 2.62}, "gap_eV": {"r²SCAN+rVV10": 3.22, "HSE06-D3(BJ)": 3.79}, "band_edges_from_the_vacuum_eV": {"r²SCAN+rVV10": {"highest_filled": -4.54, "lowest_empty": -1.33}, "HSE06-D3(BJ)": {"highest_filled": -4.93, "lowest_empty": -1.13}}, "dipole_e_Å": 0.91, "other_bonds_since_the_reactants": "C1–Si120 and Si16–Si120 formed"}, {"state": "the leaving gas", "is": "a molecule of H₂", "lengths_Å": {"H123–H119": 0.74}, "stiff_vibrations_per_cm": [4377], "bonded_neighbours_Å": {"H119": "H123 0.74", "H123": "H119 0.74"}, "bader_charges_e": {"H119": 0.03, "H123": -0.03}, "homo_lumo_gap_eV": {"r²SCAN+rVV10": 10.86, "HSE06-D3(BJ)": 11.46}}]}, "structures": {"about": "Positions in Å of the reacting groups and the atoms that hold them, with the vacuum along +z. The slab is periodic in its plane, so two bonded atoms may be printed a cell apart. The minima and saddles are r²SCAN+rVV10's.", "the path's start": "C1 3.55 0.00 15.64; C6 3.55 3.08 15.70; Si13 1.77 0.00 15.04; Si16 4.44 1.54 15.05; Si23 4.44 -1.54 15.04; H119 3.55 -0.02 16.74; Si120 3.55 3.08 17.56; H121 4.93 3.11 18.13; H122 2.84 4.25 18.13; H123 2.89 1.87 18.13", "the saddle": "C1 3.54 0.09 15.68; C6 3.55 3.00 15.68; Si13 1.80 0.01 15.04; Si16 4.46 1.50 14.95; Si23 4.42 -1.48 15.12; H119 3.06 0.33 17.34; Si120 3.40 2.09 17.28; H121 4.62 1.92 18.10; H122 2.32 2.68 18.11; H123 2.77 0.62 18.15", "the path's end": "C1 3.55 0.14 15.73; C6 3.55 2.94 15.72; Si13 1.78 0.02 15.05; Si16 4.49 1.54 14.87; Si23 4.42 -1.47 15.16; H119 3.22 -1.23 18.39; Si120 3.49 1.54 17.07; H121 4.64 1.54 18.01; H122 2.31 1.54 17.97; H123 3.18 -1.43 19.11"}, "run_times": ["relaxations with the learned potential PET-MAD and D3(BJ) (123 atoms): 32 s on 8 vCPUs (AMD EPYC).", "search for the step's paths with the learned potential PET-MAD and D3(BJ) (123 atoms): 1,383 s on 16 vCPUs (AMD EPYC).", "single points of a molecule or a capped cluster in HSE06-D3(BJ), ωB97M-V, r²SCAN+rVV10, in a triple-zeta basis, in PySCF, 5 runs (2 to 26 atoms): 5 to 290 s each on 8 vCPUs (AMD EPYC).", "CCSD(T) of a molecule or a capped cluster in a triple-zeta basis, with MP2 in a quadruple-zeta one, in PySCF, 4 runs (24 to 26 atoms): 740 to 933 s each on 16 vCPUs (AMD EPYC).", "CCSD(T) of a molecule or a capped cluster in a triple-zeta basis, with MP2 in a quadruple-zeta one, in PySCF (2 atoms): 8 s on 8 vCPUs (AMD EPYC)."]}